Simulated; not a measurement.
{"formula": "TlTbS2", "space_group": "R-3m", "property": "lattice thermal conductivity", "of": {"temperature_K": 600}, "method": {"name": "the phonons' Boltzmann equation with three-phonon, four-phonon and isotope scattering, and wave-like tunnelling between branches, on forces from r²SCAN+rVV10", "program": "Our DFT code, phono3py 4.13 and FourPhonon 1.3, with our own scripts for the force constants", "known_error": "In our tests near 300 K, some in PBEsol, crystals that were too anharmonic for this method or had imaginary modes came out at 0.3 to 4 times the measured value."}, "notes": ["The crystal is taken as perfectly ordered, and any mixing of its elements on one kind of site, as in a solid solution, would usually lower the conductivity, and greatly if their masses differ widely.", "Wavevectors q are in the reciprocal axes of the conventional cell.", "The vibrations are calculated without spin–orbit coupling, which can shift them with such heavy atoms.", "Our tests of these vibrations against measurement had no crystal with a partly filled 4f shell in the core.", "The remaining notes are on the crystal's structure and ground state.", "Tb is calculated as trivalent, with its 4f electrons held in the core, so their moment and levels are left out. Its PAW file is pslibrary's, regenerated with an added f projector that was set by agreement with VASP.", "The gap in r²SCAN+rVV10 is typically 20 to 30% too narrow, by our tests.", "With spin–orbit coupling a gap in r²SCAN+rVV10 is usually too narrow, so it needn't be nearer the real one than the gap without.", "The ground state's values with spin–orbit coupling are our DFT code's without it, plus the changes that VASP finds in r²SCAN, since our DFT code can't add it with our PAW files that hold 4f electrons in the core."], "caution": "Some of these results are doubtful; see the notes after them.", "structure": {"cell": {"a": 4.006, "c": 22.365}, "sites": [["Tl", "3a", 0, 0, 0], ["Tb", "3b", 0, 0, 0.5], ["S", "6c", 0, 0, 0.2337]], "relaxed_in": "r²SCAN+rVV10", "starting_structure": "a calculated one from the Materials Project"}, "values": {"conductivity_W_per_m_K": null}, "ground_state": {"method": "r²SCAN+rVV10", "program": "our DFT code", "energy_above_hull_meV_per_atom": 0, "magnetic_order_without_4f_moments": "none"}, "notes_on_the_results": {"notes": ["The conductivity isn't settled, since at 600 K the calculated widths of its phonons are on average 9.9% of their frequencies, and we trust this perturbation theory only up to 8%. Without four-phonon scattering, whose calculated rates are unsure once they are so high, the mean width would be 4.8%. The fitted force constants give no imaginary phonon.", "The solution itself came to 0.96 W/(m K), as a mean over directions. That and the figures below may be far off, and count as no values. In our tests, crystals that were too anharmonic mostly came out at 0.4 to 0.9 times their measured conductivities, but CuI at 4 times. The force constants were fitted to the forces in 108 randomly displaced supercells, with Born charges found by perturbation theory in our DFT code with r²SCAN.", "By direction, the solution came to 1.10 W/(m K) in the plane of a and b, and 0.68 along c.", "The heat capacity is 1.58 MJ/(m³ K). In displacements as large as classical thermal motion's, the cubic forces are 29% of the harmonic ones. The strongest bonds set that figure, which says little of a loosely held atom. Over all the modes, most of which carry little heat, the phonons' widths are on average 9.9% of their frequencies, and would be 4.8% without four-phonon scattering. Four-phonon collisions make 31% of the scattering of those that carry the heat.", "Half of the heat is carried by phonons below 67 cm⁻¹, and nine tenths below 130, in a spectrum that reaches 289 and whose widest gap runs from 142 to 177. Half is carried by free paths of over 4.8 nm, in modes that hold 3.1% of the heat capacity. Half is carried by phonons that are faster than 1.9 km/s, and half by those that live longer than 2.6 ps. These medians follow whichever modes still carry the heat, so more scattering can raise them.", "By frequency, in steps of 25 cm⁻¹ from zero, the shares of the heat are 29, 10, 14, 19, 16, 3, 0, 2 and 4%, with 3% above 225. By branch, counted from the lowest at each wavevector, the first 6 carry 14, 11, 14, 9, 21 and 22%, and the other 6 together 9%.", "These are the 8 modes with the largest shares of the heat on this mesh of 3,969 wavevectors, each with its number of equivalent wavevectors, its frequency, speed and lifetime, and their joint share: branch 3 at q = (0, 0, 1/3), ×2, 18 cm⁻¹, 3.6 km/s, 56 ps, 3.7%; branch 1 at q = (0, 1/21, 1/3), ×6, 13 cm⁻¹, 2.0 km/s, 51 ps, 2.4%; branch 3 at q = (1/21, 0, 0), ×6, 17 cm⁻¹, 3.6 km/s, 15 ps, 2.3%; branch 3 at q = (0, 1/21, 1/3), ×6, 23 cm⁻¹, 3.2 km/s, 17 ps, 2.1%; branch 2 at q = (1/21, 0, 0), ×6, 10 cm⁻¹, 2.2 km/s, 31 ps, 1.9%; branch 2 at q = (1/21, 0, 1/3), ×6, 14 cm⁻¹, 2.1 km/s, 38 ps, 1.9%; branch 2 at q = (1/21, 1/21, 1/3), ×12, 19 cm⁻¹, 2.0 km/s, 19 ps, 1.5%; branch 1 at q = (1/21, 1/21, 1/3), ×12, 18 cm⁻¹, 1.9 km/s, 18 ps, 1.3%. The modes nearest Γ also stand for the longer waves that the mesh misses, so their shares, and those of the lowest frequencies, depend on the mesh. The four-phonon rates are sampled at random, so the lifetime and share of a mode that is scattered mostly that way can be far off.", "It would be 51% higher without four-phonon scattering, the same with one isotope of each element, and the same by relaxation times. Tunnelling between modes gives 14% of it, or 0.13 W/(m K), which is left out of the shares of the heat above. Our own correction for the longest sound waves, which phono3py's mesh samples poorly, gives 6% of the conductivity. In grains of 100 nm, whose walls scatter every phonon, it is 0.84 W/(m K), or 88% as much. Of the heat in those grains, tunnelling aside, half is carried below 82 cm⁻¹ and nine tenths below 137, and the lowest three branches carry 32%. With the bulk crystal's tunnelling, the conductivity within such a grain is 1.01 W/(m K) along a, 1.01 along b and 0.52 along c. Tunnelling isn't calculated again for the mean values without four-phonon scattering, with one isotope of each element and in grains, but is held at 0.13 W/(m K).", "By the fitted force constants, the lowest optical mode at Γ is 45 cm⁻¹, moving the atoms mostly perpendicular to c, with 52% of its kinetic energy on Tl and 38% on Tb; and the lowest mode of the waves that double the cell, at q = (0, 0, 3/2), is 32 cm⁻¹, moving the atoms mostly perpendicular to c, with 100% of its kinetic energy on Tl. Under 40 cm⁻¹ the fit can be off by tens of cm⁻¹, and can hide a weak instability.", "At 600 K its phonons are strongly damped. Heat then also shifts their frequencies, which is left out, and can change the value by a third or more. The 4f levels of Tb, which scatter phonons and hold heat in a real crystal, are left out.", "A separate calculation of its harmonic spectrum, by frozen waves, found no imaginary mode at its own wavevectors.", "The remaining notes are on the crystal's structure and ground state.", "The ground state's band edges weren't searched for again with spin–orbit coupling, so its gap with that may be too wide."]}, "run_times": {"this_property": ["Drawing of randomly displaced supercells: 1 s on 4 vCPUs (AMD EPYC).", "Our DFT code, r²SCAN+rVV10 single point, 48 runs: from 7 s (32 atoms, 2×2×2 k-mesh) to 21 s (32 atoms, 24 k-points) on 16 vCPUs (AMD EPYC), summing to 9.5 min.", "Our DFT code, r²SCAN+rVV10 single point, 64 runs: from 8 s (16 atoms, 2×2×2 k-mesh) to 24 s (28 atoms, 8 k-points) on 4 vCPUs (AMD EPYC), summing to 17 min.", "Our DFT code, r²SCAN DFPT permittivity and Born charges with their ground state (4 atoms, 196 k-points, 256-point k-mesh for the field's response in a reduced basis, 1,920-point k-mesh for the sum of the electric susceptibility): 3.1 min on 4 vCPUs (AMD EPYC).", "phono3py and FourPhonon, phonon Boltzmann transport with three-phonon scattering and randomly sampled four-phonon processes, after a fit of force constants to given forces (4 atoms, 3,969 three-phonon q-points): 3.2 min on 16 vCPUs (AMD EPYC).", "Together these used 4.8 vCPU-hours."]}}